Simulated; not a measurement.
{"formula": "Li3TlTiS4", "space_group": "P-43m", "property": "refractive index and optical absorption", "method": {"name": "r²SCAN+rVV10 by independent particles, moved to HSE06's gap, without excitons, local fields, phonons or spin–orbit coupling", "program": "dft", "known_error": "In our tests on 54 crystals with direct gaps over 1.2 eV, it missed the refractive index measured below the gap by 3% on average, while Abbe numbers were about a quarter too high, and absorption near the edge was often only half the measured."}, "notes": ["If p, d or f levels of Tl form a band edge, spin–orbit coupling mixes them, which can brighten a weak or forbidden transition, though not one that parity forbids.", "The onsets share the error of HSE06's gap. In our tests on 150 semiconductors to which it gave 1 to 4 eV, HSE06 missed the measured gap by 0.3 eV on average, and was up to about 1 eV too narrow in ionic ones.", "The remaining notes are on the crystal's structure and ground state.", "The gap in r²SCAN+rVV10 is typically 20 to 30% too narrow, by our tests."], "caution": "Some of these results are doubtful; see the notes after them.", "values": {"refractive_index_at_long_wavelengths": 2.15, "electronic_permittivity": 4.6, "refractive_index_at_589_nm": 2.27, "abbe_number": 12, "onset_of_direct_absorption_at_1_per_μm_eV": 3.6, "onset_above_band_gap_eV": 0.0, "onset_of_direct_absorption_at_10_per_μm_eV": 3.89, "direct_absorption_at_589_nm_per_μm": 0, "efficiency_of_an_ideal_solar_cell_0.5_μm_thick_by_direct_absorption_percent": 0.9}, "structure": {"cell": {"a": 6.075}, "sites": [["Li", "3c", 0, 0.5, 0.5], ["Tl", "1a", 0, 0, 0], ["Ti", "1b", 0.5, 0.5, 0.5], ["S", "4e", 0.2869, 0.2869, 0.2869]], "relaxed_in": "r²SCAN+rVV10", "starting_structure": "a calculated one, made by putting other elements into a structure from the Materials Project or the Crystallography Open Database and relaxing it with the learned potential PET-OMat"}, "ground_state": {"method": "r²SCAN+rVV10", "program": "dft", "energy_above_hull_meV_per_atom": 75, "magnetic_order": "none"}, "notes_on_the_results": {"notes": ["Every transition is moved up by 0.70 eV, which makes the least direct gap 3.60 eV, as in HSE06. That is also its band gap.", "The transition across r²SCAN+rVV10's least direct gap, at X, is weak: its Kane energy 2|p|²/m is 0.11 eV, as a mean over polarisations. The first transition at that point whose mean Kane energy is 1 eV or more lies 0.49 eV higher.", "Up to 11 eV, the mean ε₂, smoothed by 0.1 eV, has 5 peaks, of which the lowest in energy and the most prominent are 10 at 4.3 eV, 5.9 at 6.2 eV, 3.9 at 7.6 eV and 3.9 at 9.0 eV.", "Spin–orbit coupling, which is left out, narrows the least direct gap by 0.09 eV, and may move the onsets by as much."]}, "run_times": {"this_property": ["HSE06 single point with band energies, 2 runs (9 atoms, 54 k-points): 11 s (bands at 1 k-point) and 12 s (bands at 2 k-points) on 16 vCPUs (AMD EPYC).", "r²SCAN+rVV10 single point with independent-particle optics (9 atoms, 5×5×5 k-mesh, 76 bands, k·p interpolation between the k-points): 19 s on 4 vCPUs (AMD EPYC).", "r²SCAN+rVV10 single point with independent-particle optics (9 atoms, 5×5×5 k-mesh, 1 k-point for the optics, 24 empty bands): 13 s on 4 vCPUs (AMD EPYC).", "Together these used 8.3 vCPU-minutes."]}}